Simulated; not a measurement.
{"formula": "RhIrSb6", "space_group": "C2/m", "property": "orbital make-up of the electronic states", "method": {"name": "r²SCAN+rVV10, with Löwdin's projections of the states", "program": "our DFT code", "known_error": "In our tests on 61 crystals, our DFT code and VASP agreed within 0.05 eV on a centre and 1 point on a share nine times in ten, but another choice of orbitals often changes a share by 10 to 60% of itself, and typically moves a centre by 0.1 eV, or by 0.3 for an early metal's d and 0.7 for a metal's p."}, "notes": ["Our DFT code projects the states on free atoms' orbitals, made orthogonal by Löwdin's method, and our own script averages over energy, so counts and shares are approximate.", "A shell's centre is the mean energy of the middle 80% of its filled states, over all its element's atoms, and its marks are the means around their 10% and 90% points. Its count includes its share of the bonds, so a formally empty shell has one too.", "Energies are from the Fermi level, and states are counted down to −12 eV, or −17 for Sb 5s and Sb 5p. A shell may have gaps between its marks, so its centre is a mean and needn't be a level. Weight in a distant band can pull a mark far out, and the centre too.", "Densities of states are of both spins, and are converged to about 5%, except beside narrow peaks and in dips. Those at the Fermi level are averaged over about 0.1 eV, so beside a steep edge they take in its tail.", "The rest of the states lies in shells that aren't named, such as most elements' outer s, or in no orbital, as between the atoms. Most metals' empty p shells aren't projected on, so their neighbours' counts and shares take in part of that weight.", "These states are calculated without spin–orbit coupling, which would split Ir 5d and Sb 5p."], "caution": "The crystal's structure or ground state is in some doubt; see the notes after the results.", "values": {"filled_shells": {"Rh 4d": {"electrons_per_atom": 8.4, "centre_eV": -3.44, "lower_mark_eV": -5.5, "upper_mark_eV": -2.0}, "Ir 5d": {"electrons_per_atom": 8.1, "centre_eV": -3.58, "lower_mark_eV": -5.9, "upper_mark_eV": -1.9}, "Sb 5s": {"electrons_per_atom": 1.7, "centre_eV": -9.94, "lower_mark_eV": -12.2, "upper_mark_eV": -5.4}, "Sb 5p": {"electrons_per_atom": 3.2, "centre_eV": -3.7, "lower_mark_eV": -7.7, "upper_mark_eV": -1.4}}, "states_at_the_fermi_level_per_eV_per_atom": 0.001, "mean_states_per_eV_per_atom_in_ranges_from_the_fermi_level": {"−1.5 to 0 eV": 0.26, "−0.3 to 0 eV": 0.001, "0 to 0.3 eV": 0.014, "0 to 1.5 eV": 0.43}, "shares_at_the_fermi_level_percent": {"Sb 5p": 47, "Sb 5s": 21, "Rh 4d": 20, "Ir 5d": 6, "the rest": 7}, "states_at_the_fermi_level_per_eV_per_atom_of_its_element": {"Rh 4d": 0.002, "Ir 5d": 0.0, "Sb 5s": 0.0, "Sb 5p": 0.001}}, "structure": {"cell": {"a": 13.125, "b": 9.284, "c": 9.285, "beta": 134.97}, "sites": [["Rh", "4e", 0.25, 0.25, 0], ["Ir", "4f", 0.25, 0.25, 0.5], ["Sb", "4i", 0.1604, 0, 0.5073], ["Sb", "4i", 0.1603, 0, 0.8147], ["Sb", "8j", 0.0007, 0.3462, 0.6611], ["Sb", "8j", 0.1537, 0.1604, 0.1532]], "relaxed_in": "r²SCAN+rVV10", "starting_structure": "a calculated one from the Alexandria database"}, "ground_state": {"method": "r²SCAN+rVV10", "program": "our DFT code", "energy_above_hull_meV_per_atom": 0, "magnetic_order": "none"}, "notes_on_the_results": {"notes": ["Within 1.5 eV of the Fermi level the density of states, per eV and atom and averaged over about 0.1 eV, is highest (0.82) at the lower end of that range. Unaveraged, it is under 0.002, as in a gap or a very light band, from about −0.23 to +0.13 eV.", "The remaining notes are on the crystal's structure and ground state.", "The ground state's bands, in r²SCAN+rVV10, touch or overlap only slightly, and that functional can close a real gap."]}, "run_times": {"this_property": ["Our DFT code, r²SCAN+rVV10 single point with density of states (16 atoms, 6×6×6 k-mesh, 10×10×10 k-mesh for the density of states): 86 s on 16 vCPUs (AMD EPYC)."]}}